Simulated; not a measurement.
{"material": "amorphous SiO₂/largely crystalline HfO₂ with an oxide layer of 75% Y and 25% Mg", "family": "dipole layers between amorphous silica and largely crystalline hafnia", "design": {"dopant": "Mg", "codopant": "Y", "share": 75}, "added_cations_1e14_per_cm2": {"Mg": 1.81, "Y": 5.44}, "method": "Learned potentials made this structure. NEP89 quenched the two films, and PET-MAD relaxed them, and then, with every mass set to 25 u, melted the middle of the stack at 5000 K, held it at 3200 K for 4.5 ps, cooled it to 1400 K in 9 ps and then to 100 K, and relaxed it. r²SCAN at 500 eV (PAW, Γ point, dipole correction) then relaxed it for up to 12 steps, towards 0.12 eV/Å. Atoms tagged 0 stayed where the potentials put them, and those tagged 2 moved as one body. The undoped stacks' and crystalline oxides' values were calculated beforehand in the DFT code, with the same PAW files. A threshold shift is the vacuum step of a blank, which is the same stack with a layer of HfO₂, less this stack's.", "check_against_measurements": "This method missed its check: for six elements, differences between mean shifts were 0.32 V off, where 0.25 was allowed and predicting no change gives 0.44. That supports a large change's direction, and not its size. The other quantities are unchecked. Measured with Y alone, in other stacks: −0.14 V for 0.1 nm of its oxide, and −0.22 V for 0.7 nm (Zheng et al., IEEE Transactions on Electron Devices, 2022).", "limits": "There is no silicon channel, gate metal or fixed charge, and the layer was put at the interface by hand. The potentials have no explicit long-range electrostatics. PET-MAD's energies favour large dipoles more than r²SCAN's do, so it probably exaggerates differences between layers. The slab's free faces can set its gap. The melt's height is fixed by an assumed volume for each oxide, which the added thickness mostly repeats.", "note": "This is one small glass. Its step scatters from glass to glass by 0.6 to 1.2 V, depending on the layer, so only the mean of many is a prediction. A state's shares are as the DFT code divides it among the atoms, and another division would give other shares.", "zero_of_the_shifts": "The blank only adds HfO₂ to HfO₂, which should shift nothing, yet its vacuum step lies 0.26 ± 0.05 V from that of the stack with no layer, for an unknown cause. So the zero of these shifts is unsure by about that much, and those from the blank were mostly more negative than the measured ones.", "threshold_shift_of_all_cells_V": {"mean": -0.417, "standard_error": 0.074, "cells": 127, "mean_from_the_stack_with_no_layer": -0.151}, "r2SCAN": {"vacuum_step_hafnia_less_silica_eV": -0.243, "slab_gap_eV": 4.019, "highest_filled_state_shares": {"Si": 0.0, "O": 0.95, "Hf": 0.04, "Y": 0.0, "Mg": 0.0}, "lowest_empty_state_shares": {"Si": 0.26, "O": 0.62, "Hf": 0.0, "Y": 0.11, "Mg": 0.0}, "threshold_shift_V": -1.236, "largest_force_left_eV_per_angstrom": 0.037, "dopants": {"Mg": {"effective_coordination_number": 4.36, "oxygen_bond_angstrom": 2.003, "share_of_its_oxygens_on_Si": 0.57, "share_of_its_oxygens_on_Hf": 0.71}, "Y": {"effective_coordination_number": 4.58, "oxygen_bond_angstrom": 2.209, "share_of_its_oxygens_on_Si": 0.77, "share_of_its_oxygens_on_Hf": 0.23}}, "Si_O_Si_bridges": 39, "oxygens_on_one_Si": 18, "O_O_bonds": 0}, "structure_from_the_learned_potentials": {"cell_angstrom": [10.5, 10.5, 29.0], "elements": "Si O Si O O O O O O Si O O Si O O O Si O O O Si O O O Si O O O O O Si O Si Si Si Si Si Si O O O O O Si Si O O O Si O O Si O Si Si O O Si O Si O O O O Si O O O O O Si O O Hf O O O O O O O O Hf Hf O Hf O O Hf O O O O O O O O O Hf Hf Hf Hf Hf Hf Hf O Hf O O O O O Hf Hf Hf Hf O O O Hf O O O Hf O O O Hf O O O O O Hf Hf O O O O Hf O Hf O O Y Y O O Mg O Mg O Y O O O O O O Y Y O Y", "tags": "0010100110000100011111110000010100001110001101101101011001100100011011102112212211121121212121122212121112211112112122112222112222121221121212211111111111111111111", "positions_angstrom": [[4.132, 8.754, 5.943], [2.688, 8.373, 5.241], [0.83, 7.336, 15.12], [7.721, 10.191, 6.304], [7.776, 7.04, 12.397], [3.812, 10.216, 6.551], [1.936, 1.716, 6.061], [3.866, 1.921, 10.886], [6.355, 8.576, 10.951], [5.612, 3.394, 6.655], [0.353, 2.418, 8.151], [10.269, 0.332, 6.657], [8.254, 7.881, 8.478], [9.09, 2.683, 10.374], [8.756, 3.938, 7.913], [3.432, 5.638, 8.361], [9.342, 2.672, 8.744], [2.202, 8.828, 12.135], [2.212, 6.18, 12.184], [6.564, 3.153, 10.587], [5.781, 10.149, 11.028], [6.299, 5.743, 10.201], [5.229, 0.014, 12.476], [1.266, 6.172, 9.696], [0.407, 1.832, 6.613], [3.043, 1.366, 8.331], [9.001, 9.326, 8.461], [4.945, 4.82, 6.231], [0.233, 7.231, 5.562], [2.852, 4.472, 15.696], [9.237, 6.753, 6.001], [3.391, 7.664, 10.109], [8.638, 3.799, 6.286], [2.546, 6.866, 8.986], [3.883, 5.871, 6.806], [1.753, 7.31, 6.088], [3.03, 7.494, 11.693], [7.667, 2.155, 11.199], [2.056, 0.163, 10.346], [9.83, 2.774, 5.786], [2.514, 5.866, 5.911], [5.71, 3.415, 8.259], [10.378, 10.103, 11.634], [6.904, 9.613, 15.168], [7.04, 8.724, 6.085], [7.918, 9.665, 13.933], [7.608, 2.199, 12.772], [8.46, 1.379, 8.267], [5.668, 4.205, 9.78], [6.72, 0.652, 15.671], [4.424, 7.41, 6.831], [8.884, 6.384, 13.58], [5.634, 8.903, 5.281], [6.98, 7.028, 10.943], [1.44, 10.256, 11.796], [9.16, 6.843, 7.624], [8.917, 5.226, 5.573], [3.414, 0.82, 9.806], [8.276, 7.371, 9.996], [3.354, 1.25, 6.762], [6.888, 8.104, 7.606], [1.978, 3.432, 11.962], [7.098, 3.296, 5.989], [4.581, 2.198, 6.251], [8.854, 0.055, 7.417], [4.74, 10.346, 9.799], [4.238, 3.501, 13.108], [1.863, 7.658, 7.708], [9.581, 5.199, 12.784], [4.225, 4.346, 10.53], [3.555, 3.318, 11.624], [8.114, 7.74, 5.338], [9.203, 1.497, 23.705], [6.482, 1.393, 17.633], [8.472, 4.97, 20.037], [6.394, 1.494, 23.755], [9.204, 4.999, 23.702], [7.986, 8.484, 20.121], [1.464, 3.245, 21.943], [3.959, 8.495, 23.706], [7.797, 10.346, 18.214], [0.328, 3.617, 18.33], [1.497, 8.287, 18.254], [10.498, 10.244, 23.331], [8.056, 6.358, 14.943], [3.983, 3.284, 19.706], [3.954, 1.502, 23.701], [5.445, 7.019, 17.68], [7.831, 1.496, 22.232], [5.086, 4.752, 18.829], [3.995, 6.744, 21.746], [0.4, 8.296, 16.393], [9.21, 8.497, 23.705], [2.926, 3.386, 17.955], [2.818, 6.552, 17.822], [3.951, 4.999, 23.706], [6.393, 4.995, 23.756], [3.989, 3.252, 21.746], [4.626, 4.533, 16.813], [5.248, 6.746, 23.332], [6.666, 8.513, 18.383], [2.583, 4.997, 22.23], [9.101, 3.112, 19.404], [9.285, 6.8, 19.612], [4.171, 6.675, 19.412], [6.714, 3.246, 21.942], [0.001, 6.746, 23.327], [7.866, 2.777, 17.961], [5.225, 8.451, 19.846], [5.543, 2.883, 16.361], [8.077, 1.515, 20.23], [9.24, 3.244, 21.748], [1.45, 5.008, 17.39], [1.543, 1.722, 18.09], [7.831, 4.996, 22.231], [4.034, 10.222, 19.444], [9.243, 10.244, 21.748], [1.144, 4.996, 23.753], [0.443, 6.379, 18.574], [9.122, 10.32, 19.667], [1.144, 1.495, 23.759], [6.4, 8.497, 23.757], [6.717, 10.245, 21.94], [5.244, 3.246, 23.329], [7.476, 8.629, 16.329], [3.979, 1.066, 14.726], [6.719, 6.747, 21.945], [5.251, 10.244, 23.33], [1.467, 10.246, 21.943], [3.994, 10.242, 21.749], [10.435, 8.757, 19.339], [9.244, 6.747, 21.745], [8.179, 7.011, 18.045], [2.586, 8.497, 22.232], [2.58, 1.496, 22.232], [2.752, 1.534, 20.022], [2.928, 5.052, 20.171], [1.47, 6.748, 21.938], [10.134, 7.501, 13.935], [10.494, 3.244, 23.332], [2.356, 7.606, 14.703], [7.836, 8.496, 22.233], [1.151, 8.494, 23.755], [2.751, 8.346, 19.912], [0.63, 4.99, 11.303], [2.304, 2.286, 14.424], [5.186, 1.683, 19.21], [0.535, 5.852, 15.779], [9.022, 7.409, 16.362], [5.283, 10.056, 17.881], [6.268, 7.073, 15.728], [4.323, 7.489, 12.652], [3.566, 5.768, 13.976], [7.24, 0.519, 10.818], [10.385, 1.256, 19.105], [5.254, 5.549, 15.251], [1.265, 1.808, 16.2], [2.374, 10.214, 18.118], [1.918, 0.597, 13.075], [3.719, 9.554, 13.895], [8.53, 9.356, 12.033], [5.519, 8.8, 14.873], [5.813, 2.036, 14.161]]}, "structure_after_r2SCAN": {"cell_angstrom": [10.5, 10.5, 29.0], "elements": "Si O Si O O O O O O Si O O Si O O O Si O O O Si O O O Si O O O O O Si O Si Si Si Si Si Si O O O O O Si Si O O O Si O O Si O Si Si O O Si O Si O O O O Si O O O O O Si O O Hf O O O O O O O O Hf Hf O Hf O O Hf O O O O O O O O O Hf Hf Hf Hf Hf Hf Hf O Hf O O O O O Hf Hf Hf Hf O O O Hf O O O Hf O O O Hf O O O O O Hf Hf O O O O Hf O Hf O O Y Y O O Mg O Mg O Y O O O O O O Y Y O Y", "tags": "0010100110000100011111110000010100001110001101101101011001100100011011102112212211121121212121122212121112211112112122112222112222121221121212211111111111111111111", "positions_angstrom": [[4.132, 8.754, 5.943], [2.688, 8.373, 5.241], [1.016, 7.114, 14.99], [7.721, 10.191, 6.304], [7.84, 6.926, 12.353], [3.812, 10.216, 6.551], [1.936, 1.716, 6.061], [3.965, 1.819, 10.819], [6.41, 8.51, 10.892], [5.612, 3.394, 6.655], [0.353, 2.418, 8.151], [10.269, 0.332, 6.657], [8.254, 7.881, 8.478], [9.141, 2.654, 10.365], [8.756, 3.938, 7.913], [3.432, 5.638, 8.361], [9.342, 2.672, 8.744], [2.33, 8.648, 12.136], [2.372, 6.003, 12.098], [6.62, 3.079, 10.559], [5.878, 10.089, 10.954], [6.344, 5.679, 10.167], [5.309, -0.072, 12.394], [1.26, 6.204, 9.698], [0.407, 1.832, 6.613], [3.043, 1.366, 8.331], [9.001, 9.326, 8.461], [4.945, 4.82, 6.231], [0.233, 7.231, 5.562], [3.057, 4.235, 15.564], [9.237, 6.753, 6.001], [3.468, 7.62, 10.064], [8.638, 3.799, 6.286], [2.546, 6.866, 8.986], [3.883, 5.871, 6.806], [1.753, 7.31, 6.088], [3.171, 7.341, 11.647], [7.734, 2.094, 11.179], [2.236, -0.05, 10.289], [9.83, 2.774, 5.786], [2.514, 5.866, 5.911], [5.71, 3.415, 8.259], [10.539, 9.938, 11.533], [7.09, 9.416, 15.021], [7.04, 8.724, 6.085], [8.086, 9.497, 13.771], [7.711, 2.129, 12.743], [8.46, 1.379, 8.267], [5.715, 4.148, 9.784], [6.908, 0.444, 15.544], [4.424, 7.41, 6.831], [8.999, 6.223, 13.457], [5.634, 8.903, 5.281], [7.008, 6.958, 10.932], [1.6, 10.074, 11.741], [9.16, 6.843, 7.624], [8.917, 5.226, 5.573], [3.521, 0.721, 9.744], [8.306, 7.334, 9.977], [3.354, 1.25, 6.762], [6.888, 8.104, 7.606], [2.061, 3.283, 11.917], [7.098, 3.296, 5.989], [4.581, 2.198, 6.251], [8.854, 0.055, 7.417], [4.888, 10.31, 9.677], [4.348, 3.329, 13.045], [1.863, 7.658, 7.708], [9.632, 5.059, 12.585], [4.273, 4.268, 10.523], [3.635, 3.186, 11.584], [8.114, 7.74, 5.338], [9.487, 1.247, 23.538], [6.761, 1.17, 17.517], [8.731, 4.725, 19.869], [6.678, 1.245, 23.589], [9.488, 4.75, 23.536], [8.241, 8.243, 19.956], [1.748, 2.996, 21.777], [4.244, 8.246, 23.54], [8.058, 10.095, 18.041], [0.604, 3.373, 18.229], [1.74, 8.037, 18.105], [10.782, 9.994, 23.165], [8.22, 6.111, 14.837], [4.256, 3.039, 19.55], [4.238, 1.252, 23.534], [5.68, 6.77, 17.529], [8.116, 1.247, 22.066], [5.36, 4.512, 18.695], [4.279, 6.495, 21.58], [0.594, 8.071, 16.261], [9.494, 8.248, 23.539], [3.183, 3.159, 17.808], [3.069, 6.282, 17.664], [4.235, 4.75, 23.54], [6.677, 4.745, 23.59], [4.273, 3.003, 21.58], [4.847, 4.341, 16.7], [5.532, 6.496, 23.165], [6.908, 8.282, 18.239], [2.867, 4.748, 22.064], [9.364, 2.866, 19.25], [9.526, 6.559, 19.445], [4.422, 6.432, 19.272], [6.998, 2.997, 21.776], [0.285, 6.496, 23.161], [8.174, 2.539, 17.77], [5.484, 8.21, 19.699], [5.78, 2.691, 16.283], [8.32, 1.266, 20.051], [9.524, 2.995, 21.582], [1.684, 4.761, 17.248], [1.792, 1.486, 17.971], [8.115, 4.747, 22.065], [4.282, 9.978, 19.28], [9.527, 9.995, 21.581], [1.429, 4.747, 23.587], [0.677, 6.144, 18.395], [9.375, 10.072, 19.506], [1.428, 1.245, 23.593], [6.684, 8.248, 23.591], [7.002, 9.996, 21.773], [5.528, 2.997, 23.163], [7.674, 8.409, 16.155], [4.12, 0.894, 14.69], [7.003, 6.498, 21.779], [5.535, 9.995, 23.164], [1.752, 9.997, 21.777], [4.278, 9.993, 21.582], [10.692, 8.509, 19.187], [9.528, 6.498, 21.579], [8.406, 6.78, 17.889], [2.871, 8.248, 22.065], [2.864, 1.247, 22.066], [3.021, 1.291, 19.856], [3.192, 4.807, 20.005], [1.754, 6.498, 21.771], [10.288, 7.283, 13.831], [10.778, 2.995, 23.166], [2.545, 7.404, 14.592], [8.12, 8.247, 22.066], [1.435, 8.245, 23.588], [3.011, 8.088, 19.739], [0.749, 4.859, 11.228], [2.446, 2.119, 14.353], [5.455, 1.437, 19.074], [0.762, 5.615, 15.616], [9.218, 7.188, 16.209], [5.526, 9.819, 17.732], [6.447, 6.866, 15.584], [4.507, 7.294, 12.536], [3.74, 5.56, 13.878], [7.339, 0.459, 10.767], [10.64, 1.005, 18.959], [5.452, 5.325, 15.099], [1.437, 1.582, 16.101], [2.621, 9.962, 17.964], [2.081, 0.442, 12.991], [3.872, 9.403, 13.848], [8.669, 9.238, 11.864], [5.7, 8.615, 14.724], [5.948, 1.892, 14.135]]}, "run_times": ["melt and quench of 2 cells with the learned potential PET-MAD, 64 runs (163 atoms): 2,088 to 6,359 s each on 4 vCPUs (AMD EPYC, Intel Xeon).", "r²SCAN relaxation, 127 runs (163 atoms): 118 to 863 s each on 16 vCPUs (AMD EPYC, Intel Xeon).", "HSE06 single point, 4 runs (163 atoms): 732 to 803 s each on 16 vCPUs (AMD EPYC, Intel Xeon)."]}